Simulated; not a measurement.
{"formula": "Ce2Cu2O2TeSe", "space_group": "P4mm", "property": "refractive index and optical absorption", "method": {"name": "r²SCAN by independent particles, moved to HSE06's gap, without excitons, local fields, phonons or spin–orbit coupling", "program": "dft", "known_error": "We have no test on magnets, and in our tests on 54 other crystals with direct gaps over 1.2 eV, it missed the refractive index measured below the gap by 3% on average."}, "notes": ["Spin–orbit coupling, which is left out, splits a partly filled f shell, and may change the gap and this spectrum markedly.", "The onsets share the error of HSE06's gap. We have no test on such magnets, and in our tests on 44 magnetic insulators of 3d metals HSE06 missed the measured gap by 0.7 eV on average.", "The remaining notes are on the crystal's structure and ground state.", "r²SCAN leaves the 4f electron of trivalent Ce at the Fermi level, which can make an insulator a metal. A partly filled 4f shell has several states in r²SCAN, and a calculation can end in one that is up to 0.1 eV per atom above the lowest. r²SCAN binds monovalent Cu in oxides too weakly against divalent Cu and the metal, by about 0.1 eV for each Cu atom in our test against measurement. So it makes Cu₂O unstable against CuO and Cu, though the real one is stable.", "Beside the open 4f shell of trivalent Ce, Eu or Yb, the gap in r²SCAN usually opens at the 4f levels, and was 4 to 8 times too narrow in our tests on five oxides.", "r²SCAN can choose the wrong magnetic order, or give one to a crystal that really has none."], "caution": "Some of these results are doubtful; see the notes after them.", "values": {"refractive_index_at_long_wavelengths": 2.57, "electronic_permittivity": 6.6, "refractive_index_at_589_nm": 2.75, "refractive_index_at_589_nm_by_polarisation": {"across c": 2.76, "along c": 2.73}, "birefringence_at_long_wavelengths": 0.057, "birefringence_at_589_nm": 0.076, "abbe_number": null, "onset_of_direct_absorption_at_1_per_μm_eV": 2.41, "onset_above_band_gap_eV": 0.18, "onset_of_direct_absorption_at_10_per_μm_eV": 2.76, "direct_absorption_at_589_nm_per_μm": 0, "efficiency_of_an_ideal_solar_cell_0.5_μm_thick_by_direct_absorption_percent": 13.2}, "structure": {"cell": {"a": 4.074, "c": 9.087}, "sites": [["Ce", "1a", 0, 0, 0], ["Ce", "1b", 0.5, 0.5, 0.2633], ["Cu", "2c", 0.5, 0, 0.6589], ["O", "2c", 0.5, 0, 0.1326], ["Te", "1a", 0, 0, 0.4724], ["Se", "1b", 0.5, 0.5, 0.8188]], "relaxed_in": "r²SCAN", "starting_structure": "a calculated one from the Open Quantum Materials Database"}, "ground_state": {"method": "r²SCAN", "program": "dft", "energy_above_hull_meV_per_atom": 33, "magnetic_order": "ferromagnetic", "kind_of_order_is_decided_in_this_method": false}, "notes_on_the_results": {"notes": ["Every transition is moved up by 1.92 eV, which makes the least direct gap 2.23 eV, as in HSE06. That is also its band gap.", "The transition across r²SCAN's least direct gap, at Z, is forbidden or nearly so: its Kane energy 2|p|²/m is under 0.01 eV. The first transition at that point whose mean Kane energy is 1 eV or more lies 0.89 eV higher.", "Some polarisation reaches 1 per μm at 2.38 eV, and at 2.51 eV all of them do, a spread of 0.13 eV. By axis, it is first reached at 2.40 eV across c and 2.51 eV along c.", "Up to 9 eV, the mean ε₂, smoothed by 0.1 eV, has peaks of 2.0 at 2.8 eV, 8.1 at 5.1 eV and 8.8 at 7.8 eV.", "The mean index rises by 0.2267 from 656 to 486 nm, for an Abbe number of 7.7, which doesn't count, since the crystal absorbs at or near those wavelengths.", "Sunlight (AM1.5G) offers 10.1 mA/cm² above the band gap of 2.23 eV, of which a film 500 nm thick on a mirror, with no reflection at its front, absorbs 7.5. With only the radiative loss of a perfect absorber with that gap, a film's efficiency would be 13.2%. That is as uncertain as the absorption near the edge.", "The shift exceeds the gap that it corrects, so the strength of the absorption near the edge is uncertain. Where that absorption is strong, the index is uncertain too, even at long wavelengths. In a magnet one shift for all transitions is crude, and those within an ion's own shell, which colour many such crystals, are missing. Its magnetic order, with its orbitals, has less symmetry than the given structure, and so adds to any difference between polarisations. Domains, or warmth, would average that part out. If p, d or f levels of Te form a band edge, spin–orbit coupling mixes them, which can brighten a weak or forbidden transition, though not one that parity forbids, and can shrink the spread between polarisations. r²SCAN misplaces the f levels of Ce, so the transitions from or to them are unreliable.", "The order of its spins splits polarisations that the given structure makes alike, so the spread of the onsets is unsure, and the birefringence may owe something to that order.", "The remaining notes are on the crystal's structure and ground state.", "The magnetic order is undecided, since an order that lay near or below parallel spins in rougher runs has no final run on this structure.", "A distortion to a lower symmetry shifts atoms by up to 0.02 Å, which is averaged out in the structure that is given."]}, "run_times": {"this_property": ["HSE06 single point with band energies, with its SCF unconverged (8 atoms, 60 k-points, bands at 6 k-points, spin-polarised): 82 s on 16 vCPUs (Intel Xeon).", "HSE06 single point with band energies (8 atoms, 60 k-points, bands at 6 k-points, spin-polarised): 15 min on 16 vCPUs (Intel Xeon).", "r²SCAN single point with independent-particle optics, 2 runs (8 atoms, 252 k-points, spin-polarised): 6.6 min (1 k-point for the optics, 35 empty bands) and 12 min (55 empty bands, k·p interpolation between the k-points) on 16 vCPUs (Intel Xeon).", "r²SCAN single point with independent-particle optics, with its SCF unconverged (8 atoms, 252 k-points, 1 k-point for the optics, 35 empty bands, spin-polarised): 2.6 min on 16 vCPUs (Intel Xeon).", "Together these used 10 vCPU-hours."]}}